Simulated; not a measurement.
{"formula": "K3TaI2Cl6", "space_group": "C2/m", "property": "electric field gradients and quadrupole couplings", "method": {"name": "r²SCAN+rVV10", "program": "dft", "known_error": "In our tests on 74 crystals, 83 quadrupole couplings of various elements lay typically 10% from the measured ones, and within 25% four times in five, though small ones can be far off."}, "notes": ["The gradients are for atoms at rest. Vzz is the tensor's principal value of largest size. A coupling is the size of eQVzz/h, for the isotope's tabulated quadrupole moment Q (Stone, IAEA, INDC(NDS)-0833, 2021). A site's number counts its element's sites in the structure's order.", "Spin–orbit coupling is left out, which can move the gradients at and beside Ta and I. In our tests it moved some heavy elements' by next to nothing, and Bi's in Bi₂Se₃ by over half.", "The remaining notes are on the crystal's structure and ground state.", "The gap of a halide in r²SCAN+rVV10 is typically 25 to 35% too narrow, by our tests.", "With spin–orbit coupling a gap in r²SCAN+rVV10 is usually too narrow, so it needn't be nearer the real one than the gap without."], "caution": "Some of these results are doubtful; see the notes after them.", "values": {"sites": {"K1": {"Vzz_1e21_V_per_m2": -2.56, "asymmetry": 0.86, "isotope": "39K", "quadrupole_coupling_size_MHz": 3.74, "highest_NQR_line_MHz": 2.09}, "K2": {"Vzz_1e21_V_per_m2": -2.14, "asymmetry": 0.19, "isotope": "39K", "quadrupole_coupling_size_MHz": 3.12, "highest_NQR_line_MHz": 1.57}, "Ta": {"Vzz_1e21_V_per_m2": -7.89, "asymmetry": 0.43, "isotope": "181Ta", "quadrupole_coupling_size_MHz": 605, "highest_NQR_line_MHz": 127}, "I": {"Vzz_1e21_V_per_m2": 9.25, "asymmetry": 0.03, "isotope": "127I", "quadrupole_coupling_size_MHz": 154, "highest_NQR_line_MHz": 46.2}, "Cl1": {"Vzz_1e21_V_per_m2": 6.91, "asymmetry": 0.08, "Vzz_axis": "towards a neighbouring Ta", "isotope": "35Cl", "quadrupole_coupling_size_MHz": 13.7, "highest_NQR_line_MHz": 6.84}, "Cl2": {"Vzz_1e21_V_per_m2": 8.75, "asymmetry": 0.06, "Vzz_axis": "towards a neighbouring Ta", "isotope": "35Cl", "quadrupole_coupling_size_MHz": 17.3, "highest_NQR_line_MHz": 8.64}}}, "structure": {"cell": {"a": 16.877, "b": 8.636, "c": 5.598, "beta": 89.61}, "sites": [["K", "2a", 0, 0, 0], ["K", "4f", 0.25, 0.25, 0.5], ["Ta", "2d", 0, 0.5, 0.5], ["I", "4i", 0.1968, 0, 0.0549], ["Cl", "4i", 0.3887, 0, 0.7519], ["Cl", "8j", 0.0617, 0.3055, 0.7311]], "relaxed_in": "r²SCAN+rVV10", "starting_structure": "a calculated one from the Alexandria database"}, "ground_state": {"method": "r²SCAN+rVV10", "program": "dft", "energy_above_hull_meV_per_atom": 60, "magnetic_order": "none"}, "notes_on_the_results": {"notes": ["By Löwdin's projections, Cl1's p orbital along the axis of Vzz holds 1.70 electrons, and the two across it 1.83 each on average; Cl2's p orbital along the axis of Vzz holds 1.70 electrons, and the two across it 1.85 each on average. These counts move charge from anions to cations, so they compare only between sites with like neighbours, and to about 0.03 electron. In our tests an imbalance of under 0.2 electron followed the gradient poorly.", "Where the asymmetry is near 1, Vzz's sign and axis say little."]}, "run_times": {"this_property": ["r²SCAN+rVV10 single point with electric field gradients (12 atoms, 120 k-points): 14 s on 16 vCPUs (Intel Xeon).", "r²SCAN+rVV10 single point (12 atoms, 120 k-points): 7 s on 16 vCPUs (AMD EPYC).", "Together these used 5.6 vCPU-minutes."]}}